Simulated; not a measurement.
{"formula": "Ba3SrP2N6", "space_group": "P-3m1", "property": "elastic stiffness", "method": {"name": "r²SCAN, from the stresses under strains of about 1% with the atoms relaxed, at 0 K", "program": "dft", "known_error": "In our tests of r²SCAN on semiconductors and insulators without moments, the bulk modulus was typically 6% from the measured one (167 crystals), and the shear modulus 4%, mostly too high (57)."}, "notes": ["The constants are the independent ones, in Voigt's notation, with x along a and y in the plane of a and b."], "values": {"bulk_modulus_GPa": null, "shear_modulus_GPa": null, "young_modulus_GPa": null, "poisson_ratio": null, "elastically_stable": false, "elastic_constants_GPa": {"C11": 146, "C12": 60.4, "C13": 44.3, "C33": 78.1, "C44": -32.8, "C14": -2.7}, "density_g_per_cm3": 4.61}, "structure": {"cell": {"a": 6.107, "c": 7.198}, "sites": [["Ba", "1a", 0, 0, 0], ["Ba", "2d", "1/3", "2/3", 0.2928], ["Sr", "1b", 0, 0, 0.5], ["P", "2d", "1/3", "2/3", 0.7387], ["N", "6i", 0.1842, 0.8158, 0.7308]], "relaxed_in": "r²SCAN", "starting_structure": "a calculated one from the Alexandria database"}, "ground_state": {"method": "r²SCAN", "program": "dft", "energy_above_hull_meV_per_atom": 65, "magnetic_order": "none"}, "notes_on_the_results": {"notes": ["The crystal is mechanically unstable, and has no moduli: the strain ε₄ lowers its energy.", "The remaining notes are on the crystal's structure and ground state.", "At its size, the gap in r²SCAN is typically 20 to 40% too narrow, by our tests, and can be under half the real one."]}, "run_times": {"this_property": ["r²SCAN relaxation in a fixed cell for the elastic constants, 5 runs (12 atoms, 288 k-points): from 12 s (4 steps) to 29 s (5 steps) on 16 vCPUs, summing to 1.8 min.", "r²SCAN single point for the elastic constants (12 atoms, 288 k-points): 25 s on 4 vCPUs (Intel Xeon).", "Together these used 30 vCPU-minutes."]}}